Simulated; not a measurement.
{"formula": "Ca2TiIr4Si3", "space_group": "P-4m2", "property": "optical response and colour of a metal", "method": {"name": "r²SCAN", "program": "dft", "known_error": "In our tests on 21 metals, its reflectance near 633 nm missed the measured one by 4 percentage points in the median, but by 19 to 28 in copper, TiN and AuAl₂, and in an earlier test by 38 in VN."}, "notes": ["The spectrum is that of independent particles, without local fields or spin–orbit coupling. The free electrons' damping isn't calculated, but taken as 0.1 eV. The transitions between bands are smeared by 0.1 eV, and their lifetimes, which would smooth peaks and dips, are left out.", "A reflectance is a flat surface's at normal incidence, and the colour is that of its mirror reflection in daylight. They and ε are means over polarisations. The film is free-standing and has that mean ε, and the sunlight is AM1.5G. The sphere is far smaller than the wavelength, and a value for a range is a mean over photon energy. The dip is the lowest clear local minimum from 390 to 750 nm, and its place is only rough.", "The lowest plasmon is taken as the first energy at which ε₁ rises through zero with an ε₂ under 2, or under 5 if that zero is sharp. The strongest peak of energy loss can lie far higher. Over 8 eV ε₁ often grazes zero, so the plasmon can be many eV wide, and another zero could have counted. Its energy hasn't been tested against measurement."], "values": {"unscreened_plasma_energy_of_free_electrons_eV": 3.21, "least_unscreened_plasma_energy_over_polarisations_eV": 2.05, "polarisation_of_plasmon_and_onset": "across c", "lowest_plasmon_eV": 18.3, "interband_onset_eV": null, "reflectance_percent": {"450 nm": 43, "550 nm": 49, "633 nm": 51, "650 nm": 50}, "permittivity_at_633_nm": {"ε1": 4.6, "ε2": 17}, "dip_in_reflectance": {"wavelength_nm": 480, "reflectance_percent": 42}, "interband_ε2": {"0.5 eV": 33, "0.75 eV": 25, "1 eV": 22, "1.25 eV": 20, "1.5 eV": 25, "2 eV": 17, "3 eV": 17, "5 eV": 8.8}, "colour_CIELAB": {"L*": 75, "a*": 3, "b*": 5, "C*": 6}, "sunlight_absorbed_by_an_opaque_piece_percent": 50, "daylight_through_a_10_nm_film_percent": 29, "width_of_hyperbolic_range_eV": 0.0, "absorption_of_a_small_sphere_in_water_um2_per_um3": {"400 to 700 nm": 13, "700 to 1350 nm": 5.2}, "mean_interband_ε2_from_800_to_2500_nm": 24}, "structure": {"cell": {"a": 4.07, "c": 10.377}, "sites": [["Ca", "2g", 0, 0.5, 0.2595], ["Ti", "1a", 0, 0, 0], ["Ir", "1c", 0.5, 0.5, 0.5], ["Ir", "1d", 0, 0, 0.5], ["Ir", "2g", 0, 0.5, 0.8604], ["Si", "1b", 0.5, 0.5, 0], ["Si", "2g", 0, 0.5, 0.6226]], "relaxed_in": "r²SCAN", "starting_structure": "a calculated one from the Alexandria database"}, "ground_state": {"method": "r²SCAN", "program": "dft", "energy_above_hull_meV_per_atom": 0, "magnetic_order": "none"}, "notes_on_the_results": {"notes": ["The free electrons' plasma energy is 3.21 eV (3.7 across c and 2.1 along c). The plasmon is given for light polarised across c, where the crystal conducts best. That polarisation's ε₁ first rises through zero at 0.93 eV, but with an ε₂ of 15 that is too damped to count as a plasmon. The lowest zero that is sharp, or has little loss, is the plasmon at 18.30 eV.", "Up to 8 eV, the mean ε₂ of the transitions between bands has a local peak of 18 at 3.0 eV. For light polarised across c, the ε₂ of the transitions between bands is already over 1 at 0.3 eV, the lowest energy that is looked at, so no onset is given. A clear window, in which it stays under 1 just above the plasmon, is looked for only where the plasmon lies under 5 eV.", "At 633 nm, by axis, ε is 11 + 16i across c and −7.9 + 19i along c. Depending on the polarisation, it reflects 45% across c and 62% along c, a contrast of 17 points.", "Between 0.5 and 5 eV, a small sphere of it in water absorbs with its most prominent peak at 2.36 eV, where its cross-section for each volume is 17 μm² per μm³ and ε is −1.3 + 8.5i for the polarisation that absorbs most. By 5 eV that cross-section has risen further, to 53. The sphere's plasmon needs ε₁ near −3.5 and a small ε₂.", "From 1.49 eV to 2.39 eV, ε₁ is negative for one polarisation and positive for another, and that is the widest of several such stretches. But to count as hyperbolic it has to be larger in size than ε₂ in both, and no such range is 0.05 eV wide. Within that stretch it comes nearest at 2.08 eV, where ε is 9.5 + 17i across c and −7.5 + 15i along c."]}, "run_times": {"this_property": ["r²SCAN single point with independent-particle optics (10 atoms, 384 k-points, 192-point k-mesh for the optics, 146 bands, k·p interpolation between the k-points): 83 s on 4 vCPUs (AMD EPYC)."]}}